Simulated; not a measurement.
{"formula": "BaCuSe2", "space_group": "P4/nmm", "property": "optical response and colour of a metal", "method": {"name": "r²SCAN+rVV10", "program": "dft", "known_error": "In our tests on 21 metals, its reflectance near 633 nm missed the measured one by 4 percentage points in the median, but by 19 to 28 in copper, TiN and AuAl₂, and in an earlier test by 38 in VN."}, "notes": ["The spectrum is that of independent particles, without local fields or spin–orbit coupling. The free electrons' damping isn't calculated, but taken as 0.1 eV. The transitions between bands are smeared by 0.1 eV, and their lifetimes, which would smooth peaks and dips, are left out.", "A reflectance is a flat surface's at normal incidence, and the colour is that of its mirror reflection in daylight. They and ε are means over polarisations. The film is free-standing and has that mean ε, and the sunlight is AM1.5G. The sphere is far smaller than the wavelength, and a value for a range is a mean over photon energy. The dip is the lowest clear local minimum from 390 to 750 nm, and its place is only rough.", "r²SCAN+rVV10 puts the filled d bands of Cu too high, so any transitions from them begin too low, in a true metal by some tenths of an eV.", "The lowest plasmon is taken as the first energy at which ε₁ rises through zero with an ε₂ under 2, or under 5 if that zero is sharp. The strongest peak of energy loss can lie far higher. Over 8 eV ε₁ often grazes zero, so the plasmon can be many eV wide, and another zero could have counted. Its energy hasn't been tested against measurement."], "structure": {"origin_choice": 2, "cell": {"a": 4.616, "c": 9.422}, "sites": [["Ba", "2c", 0.25, 0.25, 0.2998], ["Cu", "2c", 0.25, 0.25, 0.8977], ["Se", "2a", 0.75, 0.25, 0], ["Se", "2c", 0.25, 0.25, 0.6437]], "relaxed_in": "r²SCAN+rVV10", "starting_structure": "a calculated one, made by putting other elements into a structure from the Materials Project or the Crystallography Open Database and relaxing it with the learned potential PET-OMat"}, "values": {"unscreened_plasma_energy_of_free_electrons_eV": 3.48, "least_unscreened_plasma_energy_over_polarisations_eV": 1.21, "polarisation_of_plasmon_and_onset": "across c", "lowest_plasmon_eV": 12.36, "interband_onset_eV": null, "reflectance_percent": {"450 nm": 17, "550 nm": 12, "633 nm": 18, "650 nm": 20}, "permittivity_at_633_nm": {"ε1": 2.2, "ε2": 2.0}, "dip_in_reflectance": {"wavelength_nm": 520, "reflectance_percent": 12}, "interband_ε2": {"0.5 eV": 9.5, "0.75 eV": 5.1, "1 eV": 3.0, "1.25 eV": 2.6, "1.5 eV": 2.3, "2 eV": 1.7, "3 eV": 1.7, "5 eV": 9.8}, "colour_CIELAB": {"L*": 44, "a*": 12, "b*": -7, "C*": 14}, "sunlight_absorbed_by_an_opaque_piece_percent": 67, "daylight_through_a_10_nm_film_percent": 85, "width_of_hyperbolic_range_eV": 0.26, "absorption_of_a_small_sphere_in_water_um2_per_um3": {"400 to 700 nm": 9.2, "700 to 1350 nm": 19}, "mean_interband_ε2_from_800_to_2500_nm": 4.0}, "ground_state": {"method": "r²SCAN+rVV10", "program": "dft", "energy_above_hull_meV_per_atom": 0, "magnetic_order": "none"}, "notes_on_the_results": {"notes": ["The DFT code found the electrons' ground state again for the spectrum, with its own PAW datasets, at the structure that an earlier build had relaxed. The spectrum's ε₁ includes, at each photon energy, the part from the empty bands above those that are summed, and from the atoms' cores where their datasets allow that.", "The free electrons' plasma energy is 3.48 eV (4.2 across c and 1.2 along c). The plasmon is given for light polarised across c, where the crystal conducts best. That polarisation's ε₁ first rises through zero at 1.86 eV, but with an ε₂ of 2.9 that is too damped to count as a plasmon. With such a loss a zero counts only if its width is under a fifth of its energy, and this one's width is 1.32 eV. The lowest zero that is sharp, or has little loss, is the plasmon at 12.36 eV.", "Up to 8 eV, the mean ε₂ of the transitions between bands has a local peak of 10 at 4.7 eV. For light polarised across c, the ε₂ of the transitions between bands is already over 1 at 0.3 eV, the lowest energy that is looked at, so no onset is given. A clear window, in which it stays under 1 just above the plasmon, is looked for only where the plasmon lies under 5 eV.", "At 633 nm, depending on the polarisation, it reflects 19% across c and 17% along c, a contrast of 2 points.", "Between 0.5 and 5 eV, a small sphere of it in water absorbs with its most prominent peak at 1.47 eV, where its cross-section for each volume is 28 μm² per μm³ and ε is −2.6 + 3.6i for the polarisation that absorbs most. By 5 eV that cross-section has risen further, to 36. The sphere's plasmon needs ε₁ near −3.5 and a small ε₂.", "From 1.08 eV to 1.34 eV the crystal is hyperbolic: ε₁ is negative for one polarisation and positive for another, and in both larger in size than ε₂. The loss matters least at 1.19 eV, where ε is −6.5 + 3.9i across c and 3.1 + 1.9i along c. Its lower end is set by the positive ε₁, and just beyond it ε is 2.4 + 2.5i along c. Its upper end is set by the negative ε₁, and just beyond it ε is −3.9 + 4.0i across c."]}, "run_times": {"this_property": ["r²SCAN+rVV10 single point with independent-particle optics (8 atoms, 294 k-points, 67 empty bands, k·p interpolation between 147 of the k-points): 49 s on 16 vCPUs (Intel Xeon)."]}}